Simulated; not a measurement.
{"formula": "Tl2Cr2GeTe6", "space_group": "C2/m", "property": "electric field gradients and quadrupole couplings", "method": {"name": "r²SCAN+rVV10", "program": "dft", "known_error": "In our tests on 74 crystals, none a known magnet or with a U, 83 quadrupole couplings lay typically 10% from the measured ones, but small ones can be far off, and in four salts with nearly degenerate d orbitals Fe's Mössbauer splittings were mostly 1.6 to 3 times too large."}, "notes": ["The gradients are for atoms at rest. Vzz is the tensor's principal value of largest size. A coupling is the size of eQVzz/h, for the isotope's tabulated quadrupole moment Q (Stone, IAEA, INDC(NDS)-0833, 2021). A site's number counts its element's sites in the structure's order.", "Spin–orbit coupling is left out, which can move the gradients at and beside Tl and Te. In our tests it moved some heavy elements' by next to nothing, and Bi's in Bi₂Se₃ by over half.", "We haven't compared a gradient at Tl with measurement, so the known error doesn't cover it.", "The gradients are those of the magnetic state, whose order, uneven filling of the orbitals or slight distortion can give a site a gradient or an asymmetry that the structure's symmetry forbids. Where it makes a site's atoms differ, the largest is given. An NQR line leaves out the hyperfine field of that order, which would split it.", "The remaining notes are on the crystal's structure and ground state.", "r²SCAN+rVV10 can give a metal moments that are too large, or that the real one lacks, and can choose the wrong order."], "caution": "Some of these results are doubtful; see the notes after them.", "structure": {"cell": {"a": 7.034, "b": 12.278, "c": 7.858, "beta": 107.35}, "sites": [["Tl", "4g", 0, 0.1599, 0], ["Cr", "4h", 0, 0.3295, 0.5], ["Ge", "2c", 0, 0, 0.5], ["Te", "4i", 0.2871, 0, 0.3057], ["Te", "8j", 0.2384, 0.1711, 0.6992]], "relaxed_in": "r²SCAN+rVV10", "starting_structure": "a calculated one from the Alexandria database"}, "values": {"sites": {"Tl": {"Vzz_1e21_V_per_m2": -6.97, "asymmetry": 0.1}, "Cr": {"Vzz_1e21_V_per_m2": 0.97, "asymmetry": 0.53, "Vzz_axis": "at 61° to its shortest bond (to Te)", "isotope": "53Cr", "quadrupole_coupling_size_MHz": 3.5, "highest_NQR_line_MHz": 1.83}, "Ge": {"Vzz_1e21_V_per_m2": 0.9, "asymmetry": 0.22, "isotope": "73Ge", "quadrupole_coupling_size_MHz": 4.25, "highest_NQR_line_MHz": 0.706}, "Te1": {"Vzz_1e21_V_per_m2": 12.1, "asymmetry": 0.46}, "Te2": {"Vzz_1e21_V_per_m2": 14.4, "asymmetry": 0.68}}}, "ground_state": {"method": "r²SCAN+rVV10", "program": "dft", "energy_above_hull_meV_per_atom": 45, "magnetic_order": "antiferromagnetic"}, "notes_on_the_results": {"notes": ["By Löwdin's projections, Cr's d orbitals hold 4.87 electrons, and dxy + dx²−y² − (dxz + dyz)/2 − dz² is +0.03, with z along the axis of Vzz. These counts move charge from anions to cations, so they compare only between sites with like neighbours, and to about 0.03 electron. A positive imbalance makes Vzz more positive, but uneven p orbitals, which aren't counted, often outweigh it.", "At Tl, Ge, Te1 and Te2, a coarser mesh of k-points may change the gradient by up to a quarter, or by 0.04 × 10²¹ V/m² where it is small."]}, "run_times": {"this_property": ["r²SCAN+rVV10 single point with electric field gradients, 2 runs (22 atoms, spin-polarised): 2.1 min (147 k-points) and 7.2 min (324 k-points) on 16 vCPUs (Intel Xeon).", "r²SCAN+rVV10 single point (22 atoms, 147 k-points, spin-polarised): 3.4 min on 16 vCPUs (Intel Xeon).", "Together these used 3.4 vCPU-hours."]}}